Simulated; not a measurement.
{"formula": "Ba2ZnWO6", "space_group": "Fm-3m", "property": "lattice thermal conductivity", "of": {"temperature_K": 300}, "method": {"name": "the phonons' Boltzmann equation with three-phonon, four-phonon and isotope scattering, and wave-like tunnelling between branches, on forces from r²SCAN", "program": "The DFT code, phono3py 4.13 and FourPhonon 1.3, with our own scripts for the force constants", "known_error": "In our test of r²SCAN near 300 K on 44 crystals that are bonded in three dimensions, it lay typically 13% above single crystals' measured values and 50% above polycrystals', and one in ten was off by a factor of 2."}, "notes": ["The crystal is taken as perfectly ordered, and any mixing of its elements on one kind of site, as in a solid solution, would usually lower the conductivity, and greatly if their masses differ widely.", "The conductivity is a mean over directions, for the perfect lattice as it is at 0 K, whether or not that survives to this temperature.", "The force constants were fitted to the forces in 52 randomly displaced supercells, with Born charges found by perturbation theory with r²SCAN.", "The strongest bonds set the cubic forces' share, which says little of a loosely held atom.", "The carriers' medians are weighted by the heat that each mode carries, and that of the free path needn't be the product of the other two. These medians follow whichever modes still carry the heat, so more scattering can raise them.", "Branches are counted from the lowest at each wavevector.", "The phonons' mesh has 729 wavevectors, and a listed mode's share of the heat is that of all its equivalent wavevectors together. The modes nearest Γ also stand for the longer waves that the mesh misses, so their shares, and those of the lowest frequencies, depend on the mesh.", "Tunnelling between branches is in the conductivity, and is left out of the shares of the heat and of the medians.", "The grains' walls are taken to scatter every phonon.", "Wavevectors q are in the reciprocal axes of the conventional cell.", "The values leave out spin–orbit coupling.", "The remaining notes are on the crystal's structure and ground state.", "In a wide-gap oxide of Ti, V, Nb, Ta, Mo or W, the gap in r²SCAN is typically 0 to 15% below the measured edge of absorption, by our tests."], "values": {"conductivity_W_per_m_K": 4.5, "isotopically_pure_conductivity_W_per_m_K": 4.6, "conductivity_in_100_nm_grains_W_per_m_K": 3.6, "frequency_below_which_heat_is_carried_in_100_nm_grains_cm-1": {"50%": 100, "90%": 383}, "percent_of_heat_by_the_lowest_three_branches_in_100_nm_grains": 50, "lattice_thermal_diffusivity_mm2_per_s": 1.8, "isochoric_heat_capacity_MJ_per_m3_K": 2.53, "heat_carriers": {"median_free_path_nm": 10, "median_speed_km_per_s": 2.6, "median_lifetime_ps": 5.0, "percent_of_heat_capacity_that_carries_half_the_heat": 2.2}, "frequency_below_which_heat_is_carried_cm-1": {"50%": 79, "90%": 347}, "percent_of_heat_by_frequency_cm-1": {"0 to 50": 29, "50 to 100": 31, "100 to 150": 11, "150 to 200": 9, "200 to 250": 5, "250 to 300": 2, "300 to 350": 4, "350 to 400": 3, "400 to 450": 3, "over 450": 4}, "percent_of_heat_by_branch": {"1": 14, "2": 19, "3": 26, "4": 1, "5": 2, "6": 2, "7 to 30": 35}, "modes_that_carry_the_most_heat": [{"branch": 3, "at": "q = (1/9, 1/9, 1/9)", "equivalent_wavevectors": 8, "frequency_cm-1": 46, "speed_km_per_s": 5.6, "lifetime_ps": 21, "percent_of_heat": 9.8}, {"branch": 3, "at": "q = (1/3, 1/9, 1/9)", "equivalent_wavevectors": 24, "frequency_cm-1": 79, "speed_km_per_s": 4.8, "lifetime_ps": 8.7, "percent_of_heat": 6.0}, {"branch": 3, "at": "q = (2/9, 2/9, 0)", "equivalent_wavevectors": 12, "frequency_cm-1": 70, "speed_km_per_s": 5.0, "lifetime_ps": 8.9, "percent_of_heat": 3.7}, {"branch": 2, "at": "q = (2/9, 0, 0)", "equivalent_wavevectors": 6, "frequency_cm-1": 31, "speed_km_per_s": 3.2, "lifetime_ps": 35, "percent_of_heat": 3.6}, {"branch": 1, "at": "q = (2/9, 0, 0)", "equivalent_wavevectors": 6, "frequency_cm-1": 31, "speed_km_per_s": 3.2, "lifetime_ps": 35, "percent_of_heat": 3.6}, {"branch": 2, "at": "q = (2/9, 2/9, 0)", "equivalent_wavevectors": 12, "frequency_cm-1": 43, "speed_km_per_s": 3.0, "lifetime_ps": 20, "percent_of_heat": 3.0}, {"branch": 2, "at": "q = (1/3, 1/9, 1/9)", "equivalent_wavevectors": 24, "frequency_cm-1": 46, "speed_km_per_s": 2.8, "lifetime_ps": 9.6, "percent_of_heat": 2.3}, {"branch": 3, "at": "q = (2/9, 2/9, 2/9)", "equivalent_wavevectors": 8, "frequency_cm-1": 87, "speed_km_per_s": 4.6, "lifetime_ps": 9.9, "percent_of_heat": 2.0}], "heat_capacity_weighted_anharmonic_linewidth_percent_of_frequency": 2.2, "cubic_forces_at_classical_thermal_displacements_percent_of_harmonic": 16, "four_phonon_percent_of_heat_carrying_phonons_scattering": 12, "tunnelling_percent_of_conductivity": 7}, "structure": {"cell": {"a": 8.126}, "sites": [["Ba", "8c", 0.25, 0.25, 0.25], ["Zn", "4a", 0, 0, 0], ["W", "4b", 0.5, 0.5, 0.5], ["O", "24e", 0.2627, 0, 0]], "relaxed_in": "r²SCAN", "starting_structure": "a calculated one from the Materials Project"}, "ground_state": {"method": "r²SCAN", "program": "dft", "energy_above_hull_meV_per_atom": 0, "magnetic_order": "none"}, "notes_on_the_results": {"notes": ["The conductivity would be 14% higher without four-phonon scattering, and unchanged in the relaxation-time approximation.", "Our own correction for the longest sound waves, which phono3py's mesh samples poorly, gives 10% of the conductivity.", "Tunnelling isn't calculated again for the mean values without four-phonon scattering, with one isotope of each element and in grains, but is held at 0.32 W/(m K).", "By the fitted force constants, the lowest optical mode at Γ is 121 cm⁻¹, with 100% of its kinetic energy on Ba; and the lowest mode of the waves that double the cell, at L, is 72 cm⁻¹, moving the atoms mostly across the wavevector, with 53% of its kinetic energy on Ba, 34% on W and 13% on O.", "A separate calculation of its harmonic spectrum, by frozen waves, found no imaginary mode at its own wavevectors."]}, "run_times": {"this_property": ["Drawing of randomly displaced supercells: 1 s on 4 vCPUs (AMD EPYC).", "r²SCAN single point, 40 runs: from 15 s (30 atoms, 12 k-points) to 43 s (40 atoms, 12 k-points) on 4 vCPUs (AMD EPYC), summing to 16 min.", "r²SCAN single point, 16 runs (50 atoms): from 7 s to 13 s (both of those: 9 k-points) on 16 vCPUs (AMD EPYC), summing to 2.8 min.", "r²SCAN DFPT permittivity and Born charges with their ground state (10 atoms, 4×4×4 k-mesh, further k-points of its own for the field's response): 17 s on 4 vCPUs (AMD EPYC).", "phono3py and FourPhonon, phonon Boltzmann transport with three-phonon scattering and randomly sampled four-phonon processes, after a fit of force constants to given forces (10 atoms, 729 three-phonon q-points): 55 s on 16 vCPUs (AMD EPYC).", "Together these used 2.1 vCPU-hours."]}}